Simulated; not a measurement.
{"formula": "Ca3WO6", "space_group": "P2_1/c", "property": "point defect", "of": {"defect": "Nb on W's site"}, "method": {"name": "r²SCAN supercell at one k-point, searched from several starting structures in PBEsol, relaxed in VASP, given its energies by single points in our DFT code, corrected for its size, and set against HSE06's band edges, with VASP's changes of energy in a larger supercell of 200 atoms", "program": "VASP 6.6.1 for the supercells' structures, with our DFT code for their energies, our DFT code for the band edges and the permittivity, and pydefect 0.10.1 for the correction", "known_error": "Twenty-four acceptors' levels were 0.26 eV from measured ones on average, and mostly too deep; formation energies were 0.5 eV off for Schottky and Frenkel pairs, nearly all in halides, and a like calculation of neutral oxygen vacancies was 0.8 eV off; those tests had no larger supercell, with which 21 acceptors' error fell from 0.22 to 0.16 eV. All those tests but the oxygen vacancies' had VASP's energies for the supercells, and not our DFT code's. The cells weren't relaxed again in our DFT code, which would usually change the energies only slightly. A capture's relaxation and emission peak are more sensitive to that."}, "notes": ["Charges from +1 to −1 were calculated, in a supercell of 80 atoms whose images lie 11.1 Å apart. There, at one mean-value k-point, away from Γ, VASP relaxed 18 defect structures with PBEsol, and then, with r²SCAN, the best at each charge that the defect held. A relaxation stops, often at its first step in the second functional, once it is predicted to gain under 4 meV more in the first or 8 meV in the second, and that gain is counted. One that runs out of steps may have up to 50 meV left. The size correction (after Kumagai and Oba) uses a static permittivity of 19 to 33 by axis.", "Where Nb has a partly filled d or f shell, its levels are less sure, since r²SCAN misplaces such a shell.", "This Nb has no valence electron left to give once the defect's charge is −1, so at +1 the further holes are on the host's atoms. Only the nearest neighbours are listed, so longer bonds may be left out. In such a compound of W, HSE06's gap may be too wide as well as too narrow, and the levels' depths err with it. The edges' error also passes into the formation energies of charged states, and of those with a shallow or localised carrier.", "The remaining notes are on the crystal's structure and ground state.", "A real form can lie above another if it is made at high pressure or temperature. DFT can also misrank two forms, as r²SCAN puts rutile above anatase, and hcp Co above bcc.", "In a wide-gap oxide of Ti, V, Nb, Ta, Mo or W, the gap in r²SCAN is typically 0 to 15% below the measured edge of absorption, by our tests."], "caution": "The crystal's structure or ground state is in some doubt; see the notes after the results.", "values": {"host_band_gap_eV": 4.68, "stable_charges": [1, -1], "further_charges_may_be_stable": true, "transition_levels": [{"charges": "+1/-1", "above_valence_band_eV": 1.14, "below_conduction_band_eV": 3.54}], "formation_energy_with_fermi_level_at_valence_band_top_eV": {"+1": null, "0": 1.53, "-1": 2.58}, "formation_energy_with_fermi_level_in_mid_gap_eV": 0.24, "growth_for_these_energies": {"favours_the_defect": "most", "chemical_potentials_from_elements_at_0_K_eV": {"Nb": -8.7, "W": -7.98}, "in_equilibrium_with": ["O₂ gas at 1000 K and 1 bar", "solid CaO from the Materials Project", "solid Ca₄Nb₂O₉ from the Materials Project"]}, "capture_of_a_carrier": {"charge_before": 0, "captures": "electron", "zero_phonon_line_eV": 3.63, "relaxation_energy_eV": 1.04, "mean_phonon_energy_meV": 51, "huang_rhys_factor": 20.2, "classical_barrier_to_nonradiative_capture_eV": 1.62, "emission_peak_if_radiative_eV": 2.59, "emission_width_at_300_K_eV": 0.62}}, "structure": {"cell": {"a": 5.527, "b": 5.814, "c": 9.693, "beta": 124.47}, "sites": [["Ca", "2a", 0, 0, 0], ["Ca", "4e", 0.2265, 0.0586, 0.7431], ["W", "2d", 0.5, 0, 0.5], ["O", "4e", 0.1658, 0.1755, 0.4496], ["O", "4e", 0.2609, 0.7251, 0.4279], ["O", "4e", 0.3912, 0.0545, 0.2753]], "relaxed_in": "r²SCAN", "starting_structure": "a measured one from the Crystallography Open Database"}, "ground_state": {"method": "r²SCAN", "program": "our DFT code", "energy_above_hull_meV_per_atom": 8, "magnetic_order": "none"}, "notes_on_the_results": {"notes": ["Aligned by the mean electrostatic potential, HSE06's valence-band top lies 0.73 eV below r²SCAN's, and its conduction-band bottom 0.42 eV above r²SCAN's, whose gap is 3.53 eV with the supercell's settings. These values leave out spin–orbit coupling, which narrows the ground state's gap by 0.07 eV. Unless it is said below, a deep level stays put while those edges move, so its depth changes by that edge's shift.", "The formation energies and levels are from single points in our DFT code with r²SCAN, at the same k-point, on the structures that VASP relaxed: the perfect cell's and the defect's at charges of +1, 0 and −1. The elements' energies are our DFT code's too, as the chemical potentials are. The structures, the spins, the orbitals that decide which states count, the changes in the larger supercell and the relaxation that follows a capture are VASP's. So are r²SCAN's own gap and band edges above, and the energy by which the perfect crystal traps a carrier, which therefore compares only roughly with the energies here.", "With r²SCAN, VASP also relaxed the states that are stable or nearly so in a larger supercell, of 200 atoms whose images lie 14.8 Å apart, and corrected them likewise. That changed their energies by +0.08 eV at +1, 0.00 eV at 0 and −0.05 eV at −1. The results include those changes, while the structures, the relaxation that follows a capture and any other state's energy are the first cell's. Counting from the valence-band top, the first cell alone gave (+1/−1) at 1.20 eV.", "The level (+1/−1) takes more than one electron at once, but there the charge 0 lies 0.09 eV higher, so near that a negative U isn't shown.", "At a charge of −1, it has 6 O at 1.99 to 2.02 Å, where W had 6 O at 1.93 Å. At a charge of +1, it has 6 O at 1.90 to 2.22 Å, where W had 6 O at 1.93 Å, and lies 0.3 Å off the site, and 2 O atoms have moved 0.7 to 0.8 Å off their sites, and two O have formed a bond of 1.50 Å.", "At a charge of 0 the defect can capture an electron from the conduction-band bottom, which frees 3.63 eV. The atoms then move, by 2.4 amu^½ Å in mass-weighted distance, and give 1.04 eV to phonons, so the emission peaks at 2.59 eV. Of that relaxation, 0.36 eV is the correction for the cell's size, mostly for the ions' polarisation beyond it. The motion and its forces are only those within the cell. By the forces that set off that motion, the phonons' mean energy is 51 meV, and so the Huang–Rhys factor is 20. That makes the band 0.54 eV wide at half its height in the cold, and 0.62 eV at 300 K. The two states' parabolas cross 1.6 eV up, which is the classical barrier to capture without light. Any error in HSE06's gap passes into these energies. This capture is at the level (0/−1), 1.05 eV above the valence-band top and 3.63 eV below the conduction-band bottom. That isn't among the levels above, since the state at a charge of 0 misses being stable by 0.09 eV where it comes nearest. In that state, with one unpaired electron and 79% of the atoms' spin on two O, it has 6 O at 1.93 to 2.13 Å, where W had 6 O at 1.93 Å. Stiff modes rule the phonons' mean energy, so the Huang–Rhys factor is a lower bound. This isn't the light of a transition within Nb's own d or f shells, which wasn't calculated. The electron is taken from its band's edge, though by this method it first traps itself in this crystal, by 0.46 eV, which would lower the zero-phonon line by as much. In our tests in GaN, this method's emission peaks were 0.15 to 0.9 eV too low.", "O₂ is taken as no richer than at 1000 K and 1 bar, and all else is at 0 K. With the Fermi level less than 2.10 eV below the conduction-band bottom its energy is below zero, so it would form until it had pushed the Fermi level back.", "With two or more holes, this defect may have a lower structure than the search found, since two O atoms can then bond, and not every pair was tried. So the values that this is likeliest to change aren't given, and the others are for the structures that were found.", "The remaining notes are on the crystal's structure and ground state.", "The crystal lies 8 meV per atom above another structure of this formula, one from the Materials Project in space group R-3."]}, "run_times": {"this_property": ["Our DFT code, r²SCAN single point (20 atoms, 36 k-points): 11 s on 4 vCPUs (Intel Xeon Platinum 8488C).", "Our DFT code, HSE06 single point with band energies (20 atoms, 24 k-points, bands at 6 k-points): 92 s on 16 vCPUs (Intel Xeon).", "Our DFT code, r²SCAN single point with band energies (20 atoms, 72 k-points, bands at 4 k-points): 17 s on 4 vCPUs (Intel Xeon).", "Our DFT code, r²SCAN DFPT Γ-point phonons, permittivity and Born charges with their ground state (20 atoms, 36 k-points, further k-points of its own for the field's response): 55 s on 16 vCPUs (AMD EPYC).", "pydefect, finite-size charge corrections, 20 runs: 2 to 3 s each on 4 vCPUs, summing to 42 s.", "Our DFT code, r²SCAN single point, 4 runs (80 atoms, 1 k-point): from 25 s to 73 s (spin-polarised) on 4 vCPUs (Intel Xeon), summing to 2.7 min.", "Its runs, timed or not, include those on the perfect crystal, and any on an element, but not those behind its hull of competing phases."]}}